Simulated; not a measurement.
{"formula": "Hf3Mo2Au", "space_group": "P4/mmm", "property": "Bader charges", "method": {"name": "r²SCAN, with Bader's analysis of the density", "program": "our DFT code", "known_error": "In our tests on over 100 crystals, our DFT code's and VASP's mean charges of an element differed by 0.01 e in the median, and by about 0.3 e at most, in perchlorates, where our DFT code's match a calculation with all the electrons."}, "notes": ["Sites are numbered by element in the order of the structure's list, and are given only where an element's atoms differ by 0.05 e or more.", "A Bader charge is not an oxidation state: in a salt it's usually smaller, and in an alloy it also counts how the atoms share the space.", "Our own script averages the atoms' charges, and gives any maximum of the density on a bond between two like atoms of a non-metal or metalloid to those atoms.", "Electrons between the atoms, as in an electride, count as an atom's unless the density has a maximum there.", "The values leave out spin–orbit coupling."], "values": {"mean_charges_e": {"Hf": 1.23, "Mo": -1.1, "Au": -1.48}, "charges_of_unlike_sites_e": {"Hf1": 1.13, "Hf2": 1.27}, "mean_basin_volumes_Å3": {"Hf": 14.7, "Mo": 21.5, "Au": 24.2}}, "structure": {"cell": {"a": 3.361, "c": 9.851}, "sites": [["Hf", "1a", 0, 0, 0], ["Hf", "2g", 0, 0, 0.3214], ["Mo", "2h", 0.5, 0.5, 0.1699], ["Au", "1d", 0.5, 0.5, 0.5]], "relaxed_in": "r²SCAN", "starting_structure": "a calculated one from the Alexandria database"}, "ground_state": {"method": "r²SCAN", "program": "our DFT code", "energy_above_hull_meV_per_atom": 70, "magnetic_order": "none"}, "run_times": {"this_property": ["Our DFT code, r²SCAN single point with Bader charges (6 atoms, 768 k-points): 26 s on 4 vCPUs (AMD EPYC)."]}}